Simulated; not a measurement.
{"formula": "K2SiS3", "space_group": "P-1", "property": "relaxed structure and formation energy", "method": {"name": "r²SCAN+rVV10", "program": "dft"}, "notes": ["A learned potential took the relaxation's first steps, and DFT finished it. No distortion of lower symmetry was looked for, except any that an order of spins or orbitals brings, so the crystal may be unstable against one.", "The hull is built from a list of measured and predicted phases of these elements, in the same method. Most of those were relaxed by a learned potential and then loosely by DFT, which in a few left the potential's cell as it was.", "A label such as K1 counts that element's sites, in the structure's order.", "The formation energy is relative to bcc K, diamond Si and orthorhombic S₈.", "The gap in r²SCAN+rVV10 is typically 20 to 30% too narrow, by our tests."], "caution": "Some of these results are doubtful; see the notes after them.", "structure": {"cell": {"a": 6.595, "b": 7.096, "c": 8.107, "alpha": 73.75, "beta": 69.21, "gamma": 65.06}, "sites": [["K", "2i", 0.085, 0.2018, 0.1339], ["K", "2i", 0.3345, 0.5603, 0.3093], ["Si", "2i", 0.3712, 0.0562, 0.6827], ["S", "2i", 0.1788, 0.3669, 0.7209], ["S", "2i", 0.2771, 0.9704, 0.486], ["S", "2i", 0.3794, 0.8271, 0.907]], "relaxed_in": "r²SCAN+rVV10", "before_relaxation": {"source": "a guess, made by putting other elements into another crystal's structure, and relaxing or resizing it with learned potentials", "space_group": "P-1", "cell": {"a": 6.612, "b": 7.124, "c": 8.122, "alpha": 75.31, "beta": 70.84, "gamma": 66.04}, "sites": [["K", "2i", 0.0866, 0.2011, 0.1309], ["K", "2i", 0.3373, 0.5566, 0.3117], ["Si", "2i", 0.3707, 0.0558, 0.6813], ["S", "2i", 0.1757, 0.362, 0.7218], ["S", "2i", 0.2836, 0.9647, 0.4801], ["S", "2i", 0.3813, 0.83, 0.901]]}}, "values": {"formation_energy_eV_per_atom": -1.31, "energy_above_hull_meV_per_atom": 0, "cohesive_energy_eV_per_atom": 3.96, "band_gap_eV": 3.22, "gap_is_direct": false, "least_direct_gap_eV": 3.31, "density_g_per_cm3": 2.12, "volume_Å3_per_atom": 26.48, "magnetic_order": "none", "dimensions_of_bonding": 3, "is_polar": false, "nearest_neighbours_Å": {"Si–S": 2.07, "K–S": 3.14}, "neighbours": {"K1": "7 S at 3.14 to 3.44 Å", "K2": "7 S (6 at 3.19 to 3.42 and 1 at 3.86 Å) [2 more S at 4.14 to 4.16 Å]", "Si": "4 S at 2.07 to 2.20 Å [SiS₄ tetrahedron, angles 95 to 118°]", "S1": "1 Si at 2.08 Å and 5 K at 3.14 to 3.38 Å", "S2": "2 Si at 2.19 and 2.20 Å (85° apart) and 4 K (3 at 3.26 to 3.44 and 1 at 3.86 Å)", "S3": "1 Si at 2.07 Å and 5 K at 3.17 to 3.35 Å"}, "shortest_distances_of_other_pairs_Å": {"Si–Si": 2.98, "K–Si": 3.69}, "lowest_mixture_of_other_formulas": [{"formula": "K4SiS4", "space_group": "P-43n", "share_of_atoms": 0.5, "formation_energy_eV_per_atom": -1.392, "structure_is_by_analogy": true}, {"formula": "K2Si2S5", "space_group": "C2/c", "share_of_atoms": 0.5, "formation_energy_eV_per_atom": -1.167, "structure_is_from": "OQMD"}], "energy_above_that_mixture_meV_per_atom": -30}, "notes_on_the_results": {"notes": ["Through its 4 S, Si shares an edge with 1 Si. That count leaves out K.", "Another structure of this formula, one built by analogy with a form of Rb₂SiS₃, in space group C2/m, lies 1 meV per atom above the crystal, which counts as a tie, and has nearly the same volume.", "The relaxed crystal is itself among the listed phases, one built by analogy with a form of K₂SnS₃.", "No moments survive from a start with parallel spins.", "The band gap is indirect, from Γ to the zone-boundary point k = (0, 0.5, 0). The least direct gap lies at a point near k = (0, 0.44, 0.04). Here k is in the reciprocal axes of the conventional cell."], "on_the_method": {"known_error": "On compounds with a large volume per atom in our tests, it missed measured formation enthalpies by 0.06 eV per atom and volumes by 1.7% on average. Its competing phases and elements may have used any of our builds. Put on one zero, their energies agreed within 0.13 meV per atom in nine of ten, but about one magnetic run in fifty ended in another state."}}, "run_times": {"relaxation_and_ground_state": ["The learned potential PET-MAD, first guess at the structure, which DFT may not use (12 atoms): 8 s on 4 vCPUs (AMD EPYC).", "r²SCAN+rVV10 single point, 2 runs (12 atoms): 3 s (36 k-points, spin-polarised) and 6 s (120 k-points) on 16 vCPUs (AMD EPYC).", "r²SCAN+rVV10 relaxation (12 atoms, 36 k-points, 6 steps): 12 s on 16 vCPUs (Intel Xeon).", "r²SCAN+rVV10 single point with band energies, 3 runs (12 atoms, 36 k-points): from 7 s (bands at 15 k-points) to 13 s (bands at 155 k-points) on 16 vCPUs (Intel Xeon), summing to 30 s.", "Together these used 14 vCPU-minutes."]}}